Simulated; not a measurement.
{"formula": "AgSnIrS3", "space_group": "Cmcm", "property": "Mössbauer parameters", "of": {"nucleus": "193Ir"}, "method": {"name": "r²SCAN", "program": "dft", "known_error": "These runs use's own PAW data, which differ from the ground state's."}, "notes": ["Spin–orbit coupling is left out, which can move the gradients at and beside Sn and Ir. In our tests it moved some heavy elements' by next to nothing, and Bi's in Bi₂Se₃ by over half.", "Where the asymmetry is near 1, the signs and Vzz's axis say little.", "The remaining notes are on the crystal's structure and ground state.", "r²SCAN puts Cu's and Ag's filled d levels too high, so such a compound's gap is typically 0.6 to 1.1 eV too narrow, and can close."], "values": {"sites": {"Ir": {"isomer_shift_mm_per_s": -0.83, "quadrupole_splitting_mm_per_s": -2.29, "Vzz_1e21_V_per_m2": -13.0, "asymmetry": 0.95, "Vzz_axis": "along a"}}}, "structure": {"cell": {"a": 3.626, "b": 15.474, "c": 9.015}, "sites": [["Ag", "4c", 0, 0.3043, 0.25], ["Sn", "4c", 0, 0.6637, 0.25], ["Ir", "4a", 0, 0, 0], ["S", "4c", 0, 0.045, 0.25], ["S", "8f", 0, 0.4002, 0.0269]], "relaxed_in": "r²SCAN", "starting_structure": "a calculated one from the Open Quantum Materials Database"}, "ground_state": {"method": "r²SCAN", "program": "dft", "energy_above_hull_meV_per_atom": 84, "magnetic_order": "none"}, "notes_on_the_results": {"notes": ["The parameters are for atoms at rest. Velocities are for the γ ray of 73 keV. The splitting has the sign of eQVzz, for the ground level's tabulated quadrupole moment Q of +751 mb (Stone, IAEA, INDC(NDS)-0833, 2021).", "By Löwdin's projections in the DFT code, Ir's d orbitals hold 7.83 electrons, and dxy + dx²−y² − (dxz + dyz)/2 − dz² is +0.01, with z along the axis of Vzz. These counts move charge from anions to cations, so they compare only between sites with like neighbours, and to about 0.03 electron. A positive imbalance makes Vzz more positive, but uneven p orbitals, which aren't counted, often outweigh it.", "The isomer shift is against Ir metal, from the density at the nucleus by a straight line that is fitted to the measured shifts of 7 sites. So few sites make the known error itself unsure, and five of them are complex ions, which we calculated in salts of our own choice."]}, "run_times": {"this_property": ["r²SCAN single point with electric field gradients (12 atoms, 900 k-points): 1.7 min on 4 vCPUs (Intel Xeon).", "r²SCAN single point with electric field gradients on a coarser k-mesh as a check (12 atoms, 432 k-points): 32 s on 4 vCPUs (Intel Xeon).", "r²SCAN single point (12 atoms, 432 k-points): 14 s on 16 vCPUs (AMD EPYC).", "Together these used 13 vCPU-minutes."]}}